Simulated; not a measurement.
{"formula": "TlCaScBr6", "space_group": "P-31c", "property": "spin–orbit splittings at the band edges", "method": {"name": "r²SCAN with spin–orbit coupling", "program": "dft", "known_error": "In our tests on 11 semiconductors with no atom heavier than tellurium, r²SCAN's split-off energies were typically 5% under the measured ones (in Carrier and Wei, arXiv:cond-mat/0403409), while its gaps are usually too narrow, and its spin splittings have had only one test against measurement (Sakano et al., arXiv:1205.3005)."}, "notes": ["The bands, and so the gap, were made self-consistent with spin–orbit coupling, with no atom moved.", "The crystal has an inversion, which with time reversal keeps every level twofold, so no band's spins are split.", "The remaining notes are on the crystal's structure and ground state.", "The gap of a halide in r²SCAN+rVV10 is typically 25 to 35% too narrow, by our tests."], "structure": {"cell": {"a": 7.213, "c": 13.596}, "sites": [["Tl", "2b", 0, 0, 0], ["Ca", "2c", "1/3", "2/3", 0.25], ["Sc", "2d", "2/3", "1/3", 0.25], ["Br", "12i", 0.0229, 0.3839, 0.6347]], "relaxed_in": "r²SCAN+rVV10", "starting_structure": "a calculated one from the Alexandria database"}, "values": {"r²SCAN_gap_without_the_coupling_eV": 2.93, "r²SCAN_gap_with_the_coupling_eV": 2.88, "valence_top_at": "Γ", "conduction_bottom_at": "M", "valence_spin_splitting_meV": 0, "valence_spin_splitting_coefficient_α_eV_Å": 0, "conduction_spin_splitting_meV": 0, "conduction_spin_splitting_coefficient_α_eV_Å": 0}, "ground_state": {"method": "r²SCAN+rVV10", "program": "dft", "energy_above_hull_meV_per_atom": 29, "magnetic_order": "none"}, "notes_on_the_results": {"notes": ["Without the coupling, neither edge is a threefold level that lies clear of the other bands, so no split-off energy is given."]}, "run_times": {"this_property": ["r²SCAN single point, 2 runs (18 atoms): 21 s (32 k-points) and 31 s (75 k-points) on 4 vCPUs (Intel Xeon).", "r²SCAN single point with band energies (18 atoms, 32 k-points, bands at 29 k-points): 7 s on 16 vCPUs (AMD EPYC).", "r²SCAN single point with band energies (18 atoms, 32 k-points, bands at 9 k-points): 35 s on 4 vCPUs (Intel Xeon).", "r²SCAN+SOC single point with band energies (18 atoms, 32 k-points, with a search for the band edges over many further k-points): 13 s on 16 vCPUs (AMD EPYC).", "Together these used 11 vCPU-minutes."]}}